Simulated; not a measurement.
{"formula": "Fe2CoAl", "space_group": "F-43m", "property": "magnetic ground state among collinear orders", "method": {"name": "r²SCAN", "program": "dft", "known_error": "On metals of V to Ni other than oxides and halides in our tests, it told rightly whether a magnet has a net moment or is an antiferromagnet in 82 of 96, made strong magnets' net moments 14% too large on average, and gave moments to 13 of 22 that have no magnetic order. Its competing phases and elements may have used one too. Put on one zero, their energies agreed within 0.13 meV per atom in nine of ten, but about one magnetic run in fifty ended in another state."}, "notes": ["The moments are spins alone, and a site's is that within a sphere whose radius is about 0.4 of its atom's shortest bond.", "A label such as Fe1 counts that element's sites, in the structure's order.", "Moments that are too large can reverse the polarisation's sign, as they do in iron.", "r²SCAN puts the magnetic metals Cr, Fe and Co too low in energy beside many of their compounds, so one that has been made can seem unstable, most of all where that element is among its competing phases.", "In our tests r²SCAN made most magnetic metals' net moments too large, a few by over half. A weak moment can be several times too large, and even a large one may not be real."], "caution": "Some of these results are doubtful; see the notes after them.", "structure": {"cell": {"a": 5.714}, "sites": [["Fe", "4a", 0, 0, 0], ["Fe", "4c", 0.25, 0.25, 0.25], ["Co", "4b", 0.5, 0.5, 0.5], ["Al", "4d", 0.75, 0.75, 0.75]], "relaxed_in": "r²SCAN", "starting_structure": "a calculated one from the Open Quantum Materials Database"}, "values": {"magnetic_order": "ferromagnetic", "kind_of_order_is_decided_in_this_method": true, "net_moment_μB_per_formula_unit": 6.16, "magnetisation_T": 1.54, "site_moments_μB": {"Fe1": 2.39, "Fe2": 2.77, "Co": 1.51, "Al": -0.1}, "spin_polarisation_at_fermi_level_percent": -56, "list_of_orders": [{"order": "parallel spins", "energy_meV_per_magnetic_atom": 0}, {"order": "spins opposed in 1/4 of the Fe1–Fe2 pairs at 2.48 Å and 1/3 of the Co–Fe1 pairs at 2.86 Å", "energy_meV_per_magnetic_atom": 97}, {"order": "spins opposed in 1/4 of the Fe1–Fe2 pairs at 2.48 Å and half of the Co–Fe1 pairs at 2.86 Å", "energy_meV_per_magnetic_atom": 102}]}, "ground_state": {"method": "r²SCAN", "program": "dft", "energy_above_hull_meV_per_atom": 69}, "notes_on_the_results": {"notes": ["By their coarse meshes of k-points, the list's energies can be several meV off.", "The polarisation is averaged over about 0.1 eV, and is negative since it favours the minority spin.", "This is the lowest state found from 12 collinear starts. The list's distances and energies, per Fe or Co atom, are from rougher runs with fewer k-points, on the structure relaxed from parallel spins. With the two compared states relaxed and with the full k-points, the best other state of short period (spins opposed in 1/4 of the Fe1–Fe2 pairs at 2.48 Å and half of Co–Fe1 at 2.86 Å) lies 102 meV per Fe or Co atom higher. An order that turns over less often, as with two layers up and two down, or unevenly, as with one spin in four, lies closer to parallel spins, at +77 meV per Fe or Co atom with the full k-points, but isn't counted as the best other state. The list leaves out further states, from +183 up."]}}